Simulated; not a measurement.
{"formula": "Y3Ni6Ga2", "space_group": "Im-3m", "property": "electric field gradients and quadrupole couplings", "method": {"name": "r²SCAN", "program": "our DFT code", "known_error": "In our tests on 74 crystals, 83 quadrupole couplings of various elements lay typically 10% from the measured ones, and within 25% four times in five, though small ones can be far off."}, "notes": ["The gradients are for atoms at rest. Vzz is the tensor's principal value of largest size. A coupling is the size of eQVzz/h, for the isotope's tabulated quadrupole moment Q (Stone, IAEA, INDC(NDS)-0833, 2021).", "The gradient at Ni is less sure than the known error says. In our repeats of gradients over 0.3 × 10²¹ V/m² that passed our other checks, our DFT code's and VASP's sizes differed by over a quarter at 17 of 48 sites of Ni and 12 of 44 of Ir, against 4% of all others."], "caution": "Some of these results are doubtful; see the notes after them.", "structure": {"cell": {"a": 8.85}, "sites": [["Y", "12e", 0.2929, 0, 0], ["Ni", "24h", 0, 0.3349, 0.3349], ["Ga", "8c", 0.25, 0.25, 0.25]], "relaxed_in": "r²SCAN", "starting_structure": "a calculated one from the Materials Project"}, "values": {"sites": {"Y": {"Vzz_1e21_V_per_m2": 4.92, "asymmetry": 0.0}, "Ni": {"Vzz_1e21_V_per_m2": -2.85, "asymmetry": 0.01, "isotope": "61Ni", "quadrupole_coupling_size_MHz": 11.2, "highest_NQR_line_MHz": 5.58}, "Ga": {"Vzz_1e21_V_per_m2": 4.73, "asymmetry": 0.0, "Vzz_axis": "along ⟨111⟩", "isotope": "69Ga", "quadrupole_coupling_size_MHz": 19.6, "highest_NQR_line_MHz": 9.78}}}, "ground_state": {"method": "r²SCAN", "program": "our DFT code", "energy_above_hull_meV_per_atom": 0, "magnetic_order": "none"}, "notes_on_the_results": {"notes": ["Among the atoms of Ga, Vzz lies along 4 different directions.", "By Löwdin's projections, Ga's p orbital along the axis of Vzz holds 0.92 electrons, and the two across it 0.90 each on average. These counts move charge from anions to cations, so they compare only between sites with like neighbours, and to about 0.03 electron. In our tests an imbalance of under 0.2 electron followed the gradient poorly.", "At Y and Ni, a coarser mesh of k-points may change the gradient by up to a quarter, or by 0.04 × 10²¹ V/m² where it is small."]}, "run_times": {"this_property": ["Our DFT code, r²SCAN single point with electric field gradients (22 atoms, 500 k-points): 15 s on 16 vCPUs (AMD EPYC).", "Our DFT code, r²SCAN single point with electric field gradients (22 atoms, 7×7×7 k-mesh): 30 s on 4 vCPUs (AMD EPYC).", "Our DFT code, r²SCAN single point (22 atoms, 7×7×7 k-mesh): 42 s on 4 vCPUs (AMD EPYC).", "Together these used 8.8 vCPU-minutes."]}}